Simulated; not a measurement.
{"formula": "NaLiPtF6", "space_group": "P-31c", "property": "orbital make-up of the electronic states", "method": {"name": "r²SCAN, with Löwdin's projections of the states", "program": "our DFT code", "known_error": "In our tests on 61 crystals, our DFT code and VASP agreed within 0.05 eV on a centre and 1 point on a share nine times in ten, but another choice of orbitals often changes a share by 10 to 60% of itself, and typically moves a centre by 0.1 eV, or by 0.3 for an early metal's d and 0.7 for a metal's p."}, "notes": ["Our DFT code projects the states on free atoms' orbitals, made orthogonal by Löwdin's method, and our own script averages over energy, so counts and shares are approximate.", "A shell's centre is the mean energy of the middle 80% of its filled states, over all its element's atoms, and its marks are the means around their 10% and 90% points. Its count includes its share of the bonds, so a formally empty shell has one too.", "What a shell has below the lowest energy that is counted, as in the 2s bands of N, O and F, is left out, so its count can be short.", "Energies are from the valence-band top, and states are counted down to −12 eV. A shell may have gaps between its marks, so its centre is a mean and needn't be a level. Weight in a distant band can pull a mark far out, and the centre too.", "The shares of the highest filled and the lowest empty state are means over any states that are degenerate with them. Those within 0.3 eV can differ, since a flatter band nearby can outweigh that state.", "The rest of the states lies in shells that aren't named, such as most elements' outer s, or in no orbital, as between the atoms. Most metals' empty p shells aren't projected on, so their neighbours' counts and shares take in part of that weight.", "These states are calculated without spin–orbit coupling, which would split Pt 5d.", "The remaining notes are on the crystal's structure and ground state.", "In our tests on compounds of Rh, Ir, Pd, Pt or Au with oxygen or a halogen, the gap in r²SCAN was typically 30 to 50% narrower than HSE06's, which may itself be too wide.", "With spin–orbit coupling a gap in r²SCAN is usually too narrow, so it needn't be nearer the real one than the gap without."], "values": {"filled_shells": {"Pt 5d": {"electrons_per_atom": 7.4, "centre_eV": -3.14, "lower_mark_eV": -6.3, "upper_mark_eV": -0.1}, "F 2p": {"electrons_per_atom": 5.6, "centre_eV": -3.33, "lower_mark_eV": -5.7, "upper_mark_eV": -1.4}}, "shares_within_0.3_eV_of_the_valence_band_top_percent": {"Pt 5d": 53, "F 2p": 46, "the rest": 2}, "shares_within_0.3_eV_of_the_conduction_band_bottom_percent": {"Pt 5d": 55, "F 2p": 39, "the rest": 5}, "shares_of_the_highest_filled_state_percent": {"F 2p": 50, "Pt 5d": 49, "the rest": 1}, "shares_of_the_lowest_empty_state_percent": {"Pt 5d": 56, "F 2p": 37, "the rest": 7}}, "structure": {"cell": {"a": 5.401, "c": 8.665}, "sites": [["Na", "2c", "1/3", "2/3", 0.25], ["Li", "2b", 0, 0, 0], ["Pt", "2d", "2/3", "1/3", 0.25], ["F", "12i", 0.0396, 0.3605, 0.6249]], "relaxed_in": "r²SCAN", "starting_structure": "a calculated one from the Alexandria database"}, "ground_state": {"method": "r²SCAN", "program": "our DFT code", "energy_above_hull_meV_per_atom": 51, "magnetic_order": "none"}, "run_times": {"this_property": ["Our DFT code, r²SCAN single point with density of states (18 atoms, 108 k-points, 1,008-point k-mesh for the density of states): 20 s on 16 vCPUs (Intel Xeon)."]}}